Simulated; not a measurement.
{"formula": "C6H8O4Zn", "space_group": "P-1", "property": "relaxed structure and formation energy", "method": {"name": "r²SCAN+rVV10", "program": "dft", "known_error": "On molecular and organic crystals with hydrogen in our tests, none with a Hubbard U, it put 14 formation energies 0.1 eV per atom below their measured enthalpies, and made volumes 5% too small, on average. Its competing phases and elements may have used one too. Put on one zero, their energies agreed within 0.13 meV per atom in nine of ten, but about one magnetic run in fifty ended in another state."}, "notes": ["A learned potential took the relaxation's first steps, and DFT finished it. No distortion of lower symmetry was looked for, except any that an order of spins or orbitals brings, so the crystal may be unstable against one.", "The hull is built from a list of measured and predicted phases of these elements, in the same method. Most of those were relaxed by a learned potential and then loosely by DFT, which in a few left the potential's cell as it was.", "The formation energy leaves out zero-point energy, which matters with so much hydrogen.", "An organic compound can lie far above the hull and still keep, since its bonds change only over high barriers.", "The groups are judged by their atoms' distances, and leave out bonds to metals.", "A label such as H1 counts that element's sites, in the structure's order.", "The formation energy is relative to hcp Zn, H₂ molecules, graphite and O₂ molecules.", "Another structure of this formula may hold other molecules, as an isomer does, and then isn't a form of the same compound.", "The gap in r²SCAN+rVV10 is typically 20 to 30% too narrow, by our tests."], "values": {"formation_energy_eV_per_atom": -0.613, "energy_above_hull_meV_per_atom": 102, "cohesive_energy_eV_per_atom": 4.72, "band_gap_eV": 5.58, "gap_is_direct": true, "least_direct_gap_eV": 5.58, "density_g_per_cm3": 2.01, "volume_Å3_per_atom": 9.09, "magnetic_order": "none", "covalent_groups_of_non_metals_per_formula_unit": {"C6H8O4": 1}, "dimensions_of_bonding": 2, "is_polar": false, "nearest_neighbours_Å": {"H–C": 1.09, "C–O": 1.26, "Zn–O": 1.91}, "neighbours": {"Zn": "4 O at 1.91 to 1.97 Å [ZnO₄, with angles of 97 to 137°]", "H1, H2, H3, H4, H5, H6, H7 and H8": "1 C at 1.09 Å", "C1 and C3": "2 O at 1.26 Å (122 to 126° apart) and 1 C at 1.52 Å", "C2 and C5": "1 H at 1.09 Å and 3 C at 1.52 to 1.53 Å", "C4 and C6": "3 H at 1.09 Å and 1 C at 1.53 Å", "O1, O2, O3 and O4": "1 C at 1.26 Å and 1 Zn at 1.91 to 1.97 Å (C–O–Zn 119 to 136°)"}, "shortest_distances_of_other_pairs_Å": {"Zn–Zn": 3.48}, "lowest_mixture_of_other_formulas": [{"formula": "H2O", "space_group": "R-3", "share_of_atoms": 0.474, "formation_energy_eV_per_atom": -1.067, "structure_is_from": "the Materials Project"}, {"formula": "C", "share_of_atoms": 0.289}, {"formula": "CH4", "space_group": "I-43m", "share_of_atoms": 0.132, "formation_energy_eV_per_atom": -0.258, "structure_is_from": "the Materials Project"}, {"formula": "ZnO", "space_group": "P6_3mc", "share_of_atoms": 0.105, "formation_energy_eV_per_atom": -1.665, "structure_is_from": "the Materials Project"}], "energy_above_that_mixture_meV_per_atom": 102}, "measured": ["Measured at 120 K: a = 4.840 Å, b = 6.693 Å, c = 11.651 Å, α = 105.70°, β = 93.16° and γ = 95.32° (Saines et al., Inorganic Chemistry, 2012; COD 4330761). The relaxed volume is 4.2% smaller. In the measured cell, the relaxed fractional coordinates put every atom but H within 0.15 Å of its measured place, and every H within 0.25 Å. A measured place of H is often rough, above all where it was found with X-rays, which hardly see H and put it too near the atom that it is bonded to.", "Measured: volume 9.64 Å³/atom (120 K, diffraction).", "Measured: volume 9.49 Å³/atom (120 K, diffraction)."], "structure": {"cell": {"a": 4.813, "b": 6.594, "c": 11.42, "alpha": 106.17, "beta": 94.13, "gamma": 94.55}, "sites": [["Zn", "2i", 0.2445, 0.2034, 0.0883], ["H", "2i", 0.0859, 0.8032, 0.3346], ["H", "2i", 0.0866, 0.8377, 0.6154], ["H", "2i", 0.1971, 0.4491, 0.5663], ["H", "2i", 0.2551, 1.0009, 0.5372], ["H", "2i", 0.4333, 0.9569, 0.6683], ["H", "2i", 0.4989, 0.3118, 0.5633], ["H", "2i", 0.5087, 0.3539, 0.7851], ["H", "2i", 0.5209, 0.5831, 0.6439], ["C", "2i", 0.0496, 0.1223, 0.827], ["C", "2i", 0.1137, 0.174, 0.7097], ["C", "2i", 0.1933, 0.5639, 0.8187], ["C", "2i", 0.2304, 0.9803, 0.6275], ["C", "2i", 0.3149, 0.3761, 0.7367], ["C", "2i", 0.3867, 0.4334, 0.6206], ["O", "2i", 0.0694, 0.4508, 0.1783], ["O", "2i", 0.1678, 0.0022, 0.1788], ["O", "2i", 0.2219, 0.2008, 0.9199], ["O", "2i", 0.3469, 0.7313, 0.8766]], "relaxed_in": "r²SCAN+rVV10", "before_relaxation": {"source": "a measured one from the Crystallography Open Database", "space_group": "P-1", "cell": {"a": 4.84, "b": 6.693, "c": 11.651, "alpha": 105.7, "beta": 93.16, "gamma": 95.32}, "sites": [["Zn", "2i", 0.2411, 0.2218, 0.0899], ["H", "2i", 0.0617, 0.8164, 0.3264], ["H", "2i", 0.1011, 0.8502, 0.6261], ["H", "2i", 0.2054, 0.4377, 0.5805], ["H", "2i", 0.2534, 0.9929, 0.5569], ["H", "2i", 0.4052, 0.9558, 0.6705], ["H", "2i", 0.4647, 0.3119, 0.5702], ["H", "2i", 0.4876, 0.3418, 0.7761], ["H", "2i", 0.4973, 0.5493, 0.6406], ["C", "2i", 0.0494, 0.1135, 0.8299], ["C", "2i", 0.1129, 0.1635, 0.7136], ["C", "2i", 0.1967, 0.5496, 0.8186], ["C", "2i", 0.229, 0.9728, 0.6344], ["C", "2i", 0.3123, 0.3628, 0.7371], ["C", "2i", 0.3759, 0.4209, 0.6211], ["O", "2i", 0.0657, 0.4625, 0.1785], ["O", "2i", 0.1623, 0.0128, 0.1733], ["O", "2i", 0.2157, 0.1987, 0.9211], ["O", "2i", 0.3515, 0.7104, 0.8768]]}}, "notes_on_the_results": {"notes": ["The strongest bonds, judged by their lengths, form layers, and the shortest contact between those is H–H at 2.37 Å. Between atoms other than H it is C–C at 3.34 Å.", "Another structure of this formula, a measured one (COD 4106603) in space group P2/c, lies 7 meV per atom below the crystal. That structure has a formation energy of −0.620 eV per atom and 9.1 Å³ per atom, and is listed with 76 atoms in its primitive cell. On its own mesh of k-points, that structure's gap is 5.5 eV in r²SCAN+rVV10.", "The relaxed crystal is itself among the listed phases, and the Materials Project or the COD lists a sample in its space group.", "No moments survive from a start with parallel spins.", "The band gap is direct, at Γ."]}, "run_times": {"relaxation_and_ground_state": ["The learned potential PET-MAD, first guess at the structure, which DFT may not use (38 atoms): 26 s on 4 vCPUs (AMD EPYC).", "r²SCAN+rVV10 single point (38 atoms, 30 k-points, spin-polarised): 11 s on 16 vCPUs (AMD EPYC).", "r²SCAN+rVV10 relaxation, 2 runs (38 atoms): 17 s (120 k-points, 2 steps) and 21 s (30 k-points, 12 steps) on 16 vCPUs (AMD EPYC).", "r²SCAN+rVV10 single point with band energies, 2 runs (38 atoms, 30 k-points): 8 s (bands at 7 k-points) and 15 s (bands at 139 k-points) on 16 vCPUs (AMD EPYC).", "Together these used 21 vCPU-minutes."]}}